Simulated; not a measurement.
{"subject": "Diffusion of one Pt adatom on θ-TaN(0001), with a full layer of NH in the places of the next N", "series": ["Adatoms on θ-TaN(0001), with a full layer of NH in the places of the next N, in which the adatom changes"], "substrate": "The cell has Ta₄₈H₁₂N₄₈ and one adatom, in 10.15 × 10.15 Å at 120°, and is 26.4 Å high. The slab was cut from the bulk crystal, with 7 atomic layers, and Ta outermost on both sides before its top was covered. The lowest 3 are held at the bulk's places. Its lattice constants are r²SCAN+rVV10's. θ-TaN has the structure of WC, and isn't the usual hexagonal phase, ε. Barrier films are mostly cubic or amorphous. The full, ordered layer is an idealised ending. The clean slab was relaxed in each semilocal method, also from one random shake, which found nothing lower by over 0.02 eV.", "method": {"rev-vdW-DF2": "Plane-wave PAW in the DFT code, with a cutoff of 510 eV (the middle of a smooth one), 3 × 3 k-points centred on Γ, Gaussian smearing of 0.15 eV extrapolated to zero, and a dipole correction. Spin is collinear, with a free moment. Each site and saddle is converged to 0.03 eV/Å on DFT's own forces, and each saddle's DFT curvature along its path is negative or nearly zero, unless a doubt says otherwise. Forces had an SCF tolerance of 1e-6 eV an atom, which is looser than the default. Each energy had the default, and the program's search for lower electronic states. In a magnetic slab that search keeps the order of the slab's moments.", "r²SCAN+rVV10": "Converged in the same way in the same cell, with a cutoff of 570 eV. Its points began at rev-vdW-DF2's, and it had no search of its own for other sites or paths.", "RPBE": "Converged in the same way in the same cell, with a cutoff of 510 eV. Its points began at rev-vdW-DF2's, and it had no search of its own for other sites or paths.", "search": "The learned potential PET-MAD-S v1.6.0 and then PET-OMat-S v1.0.0, corrected to this case's 52 rev-vdW-DF2 points, proposed the structures. From 6 unlike places it found 5 sites and traced 6 paths between sites. Exchange with the surface's atoms isn't covered. Every energy here is DFT's, but which sites a saddle joins, and the stability of each point in other directions, rest on that corrected potential. Two uncorrected potentials also relaxed starts on and between the surface's caps. DFT tried 4 proposals of theirs, which gave no site under the lowest until then.", "left_out": "The energies have no zero-point or thermal part, and no spin–orbit coupling. The cell is neutral, and the surface has no defects but those named."}, "known_errors": ["Against 87 measured barriers on flat faces, mostly of metals, r²SCAN+rVV10's median error is 26% (0.08 eV), more often too high than too low, which misses our mark of 20%. Between cases that share an adatom or a substrate and differ by over 0.1 eV, it has the right order in 169 of 186 pairs, with a mean error of 47% of the mean difference. The measurements have errors too, and those of different laboratories sometimes differ severalfold. Only 9 of them aren't on metals (Ge(001), Si(001), TiO2(110), graphene), and there the median error is 31% (0.09 eV), or 26% in PBEsol.", "Against 26 measured adsorption energies of metal atoms, nearly all on metals, r²SCAN+rVV10's median error is 26% (0.53 eV; always guessing the measured median gives 15%), and it binds too strongly in 21. That misses our mark of 10%.", "A harder search from other starts, begun on another potential, was made for 19 random cases of this sort (4 slower ones, on the less symmetric faces above all, had not ended, and may do worse). It changed 1 of 18 barriers by over 0.03 eV (+0.12 eV), and 3 more had a value in only one of the searches. Rearranged structures are only met by chance, and it met one over 0.1 eV below the usual search's lowest in 4 of those cases. In one its lowest site was 0.1 eV (3%) lower.", "Thicker or wider slabs of this sort weren't tried with an adatom."], "meanings": "An adsorption energy is from the clean slab and the free atom, and is negative where the atom binds. A barrier for hopping is the highest saddle on the lowest route that was found from the adatom's lowest site to a copy of it, less that site's energy. A structure counts as rearranged, and not as a site, if an atom of the slab has left its place, or if the adatom lies over 2 Å below where it would touch the slab from above (by covalent radii). Hydrogen isn't counted in that height, and at a site the hydrogens may have turned, and one may have left its atom, by up to 4.2 Å.", "doubts": ["Some of these results are doubtful; see the notes after them."], "energies_eV": {"barrier for hopping, in the easiest direction": {"rev-vdW-DF2": 0.219, "r²SCAN+rVV10": 0.235, "RPBE": 0.356}, "adsorption energy at the search's lowest site, which is only metastable": {"rev-vdW-DF2": -1.983, "r²SCAN+rVV10": -1.996, "RPBE": -1.164}, "adsorption energy in a structure with a surface bond to H opened": {"rev-vdW-DF2": -3.278, "r²SCAN+rVV10": -3.322, "RPBE": -2.443}}, "agreement_between_methods": ["The barrier for hopping spans 0.137 eV among these 3 methods, or 51% of their mean size.", "The adsorption energy spans 0.832 eV among these 3 methods, or 49% of their mean size.", "The adsorption energy in a structure with a surface bond to H opened spans 0.879 eV among these 3 methods, or 29% of their mean size.", "They agree on the sign of each energy that more than one of them gives."], "rates_per_second": {"about": "At 25, 100, 250 and 400 °C, for crossing one copy of that saddle from the site that its barrier counts from, by transition-state theory with no tunnelling or recrossing. The prefactors haven't been checked against measurements, and an error of 0.1 eV in a barrier changes a rate 49-fold at 25 °C and 5.6-fold at 400 °C.", "hopping, in the easiest direction": {"prefactor": "6.2e12, 7.8e12, 1.1e13, 1.4e13 (assumed to be kT/h, so these rates may be tenfold off or more)", "rev-vdW-DF2": "1.2e9, 8.6e9, 8.5e10, 3.2e11", "r²SCAN+rVV10": "6.6e8, 5.2e9, 5.9e10, 2.4e11", "RPBE": "6.0e6, 1.2e8, 4.1e9, 3.0e10", "fastest_over_slowest": "2.1e2, 71, 21, 11"}}, "routes_in_rev-vdW-DF2": {"barrier for hopping, in the easiest direction": "Routes of this height span the whole plane. On the corrected potential one of them has 2 moves, of 1.9 and 1.0 Å, and advances by (2.5, -1.5) Å."}, "sites_and_saddles_in_rev-vdW-DF2": {"lowest site": {"nearest_neighbours_A": "1 N at 1.98", "height_over_the_clean_slab's_outermost_atom_A": 1.03, "most_displaced_atom_of_the_slab": "H, by 0.99 Å, with its neighbours 1 N at 1.09, 1 Ta at 2.04 Å", "adatom's_Bader_charge_e": -0.23, "adatom's_Hirshfeld_moment_muB": 0.0, "change_in_the_work_function_eV": 1.04, "atoms_around_the_adatom_A": "Pt 0.00 0.00 0.00; N -0.28 0.43 -1.91; H -0.78 1.27 -1.43; H 2.09 -0.92 -1.06; H -0.28 -2.29 -1.06; H 2.16 1.90 -1.04; H -2.76 -0.94 -1.04; N 2.24 -0.98 -2.08; N -0.31 -2.45 -2.08; Ta 1.38 0.51 -3.30; H -0.31 3.45 -1.03; N 2.23 1.97 -2.06; Ta -1.16 -0.96 -3.30; H -2.87 1.97 -1.03; N -2.86 -0.97 -2.06; N -0.31 3.44 -2.05; Ta -1.16 1.97 -3.30; N -2.85 1.97 -2.05"}, "saddle of the hop": {"energy_over_the_lowest_site_eV": 0.219, "nearest_neighbours_A": "1 N at 2.08, 1 N at 2.26, 1 H at 2.37, 1 H at 2.41, 1 H at 2.44, 1 H at 2.73, 1 Ta at 2.88", "height_over_the_clean_slab's_outermost_atom_A": 0.58, "most_displaced_atom_of_the_slab": "H, by 0.90 Å", "adatom's_Bader_charge_e": -0.03, "adatom's_Hirshfeld_moment_muB": 0.0, "change_in_the_work_function_eV": 0.5, "adatom's_rough_share_of_the_motion_along_the_path": 0.36, "atoms_around_the_adatom_A": "Pt 0.00 0.00 0.00; N 1.07 -0.99 -1.48; N -1.57 0.54 -1.53; H -2.16 0.68 -0.70; H 1.75 -1.43 -0.84; H 1.12 2.09 -0.59; H -1.41 -2.26 -0.59; Ta 0.25 0.58 -2.81; N 1.12 2.11 -1.62; N -1.48 -2.38 -1.61; Ta 0.22 -2.36 -2.84; H 3.62 0.60 -0.58; Ta -2.28 -0.91 -2.85; H -1.44 3.50 -0.58; H 1.04 -3.82 -0.58; N 3.64 0.59 -1.60; Ta 2.80 -0.85 -2.84; H -3.98 -0.93 -0.58; N -1.45 3.53 -1.60; Ta -2.28 2.08 -2.84"}, "structure with a surface bond to H opened": {"found": "Apart from the search, by a relaxation that began with the atom inside such a bond. Here one N–H bond has gone from 1.02 to 3.06 Å, with that H 1.57 Å from the adatom. Any other method relaxed this structure.", "nearest_neighbours_A": "1 H at 1.57, 1 N at 1.91, 1 H at 2.66, 1 H at 2.67, 1 H at 2.99, 1 H at 3.00, 2 N at 3.12, 1 Ta at 3.25", "height_over_the_clean_slab's_outermost_atom_A": 0.79, "most_displaced_atom_of_the_slab": "H, by 2.04 Å, with its neighbours 1 Pt at 1.57 Å", "adatom's_Hirshfeld_moment_muB": 0.0, "atoms_around_the_adatom_A": "Pt 0.00 0.00 0.00; H 0.53 0.90 1.18; N 0.26 0.44 -1.84; H -2.34 -1.00 -0.78; H 0.31 -2.53 -0.79; H -2.22 1.84 -0.80; H 2.71 -1.01 -0.80; N -2.32 -1.03 -1.81; N 0.27 -2.53 -1.81; Ta -0.59 -1.03 -3.03; H 0.24 3.30 -0.80; H 2.74 1.85 -0.80; N -2.29 1.90 -1.82; N 2.79 -1.04 -1.82; Ta -0.59 1.90 -3.06; Ta 1.94 0.44 -3.06; N 0.25 3.36 -1.82; N 2.79 1.90 -1.82"}}, "clean_surface": {"work_function_eV": {"rev-vdW-DF2": 3.18, "r²SCAN+rVV10": 2.89, "RPBE": 2.87}, "top_layer's_d_band_centre_from_the_Fermi_level_eV": {"rev-vdW-DF2": {"Ta": 2.07}}, "largest_Hirshfeld_moment_of_an_atom_muB": {"rev-vdW-DF2": 0.0, "r²SCAN+rVV10": 0.32, "RPBE": 0.0}}, "free_atom": {"moment_muB": {"rev-vdW-DF2": 2.0, "r²SCAN+rVV10": 2.0, "RPBE": 2.0}, "has_fractional_occupations_in": ["rev-vdW-DF2"]}, "notes_on_the_results": {"doubts": ["The search's lowest site opens no bond of the surface's caps. A separate start, with the atom inside one of the surface's bonds to H, ended with one N–H bond open, 1.30 eV lower in rev-vdW-DF2. So any barriers are those of a metastable adatom, and the barrier to that reaction wasn't calculated.", "For the lowest site, saddle of the hop and clean slab, the program warned in r²SCAN+rVV10 that a lower magnetic order may exist.", "The clean slab is magnetic in r²SCAN+rVV10 (up to 0.32 μB on an atom), but not in rev-vdW-DF2 and RPBE. That magnetism may be an error of the functional, which its values then carry."]}, "run_times": ["r²SCAN+rVV10 relaxation of a clean slab (108 atoms): 7,607 s on 16 vCPUs (AMD EPYC).", "rev-vdW-DF2 relaxation of a clean slab, 2 runs (108 atoms): 105 to 492 s each on 16 vCPUs (AMD EPYC).", "search for sites and paths on the learned potential PET-MAD-S v1.6.0 (109 atoms): 119 s on 8 vCPUs (Intel Xeon).", "rev-vdW-DF2 single points that steer the search in the DFT code, 9 runs (109 atoms): 190 to 830 s each on 16 vCPUs (AMD EPYC, AMD EPYC 9755, Intel Xeon 6975P-C, Intel Xeon Platinum 8259CL).", "search for sites and paths on the learned potential PET-OMat-S v1.0.0, corrected to the DFT points so far, 4 runs (109 atoms): 246 to 491 s each on 8 vCPUs (AMD EPYC).", "rev-vdW-DF2 points that settle a minimum, and its search for lower states, in the DFT code, 2 runs (109 atoms): 1,752 to 5,955 s each on 16 vCPUs (Intel Xeon).", "rev-vdW-DF2 points that settle a saddle, and its search for lower states, in the DFT code, 2 runs (109 atoms): 504 to 1,034 s each on 32 vCPUs (AMD EPYC).", "rev-vdW-DF2 points that settle a saddle, and its search for lower states, in the DFT code, 3 runs (109 atoms): 1,240 to 4,223 s each on 16 vCPUs (AMD EPYC, Intel Xeon).", "search for sites between the caps, on the learned potential PET-MAD-S v1.6.0 (109 atoms): 62 s on 16 vCPUs (Intel Xeon).", "search for sites between the caps, on the learned potential PET-OMat-S v1.0.0 (109 atoms): 48 s on 16 vCPUs (AMD EPYC).", "rev-vdW-DF2 single point of a clean slab, with the search for lower states, in the DFT code (108 atoms): 520 s on 16 vCPUs (AMD EPYC).", "rev-vdW-DF2 states of a free atom in the DFT code (1 atoms): 52 s on 8 vCPUs (AMD EPYC).", "rev-vdW-DF2 points that settle a minimum, and its search for lower states, in the DFT code (109 atoms): 183 s on one H100.", "r²SCAN+rVV10 points that settle a minimum, and its search for lower states, in the DFT code (109 atoms): 193 s on one H100.", "RPBE relaxation of a clean slab, 2 runs (108 atoms): 105 to 1,161 s each on 16 vCPUs (AMD EPYC).", "RPBE points that settle a minimum, and its search for lower states, in the DFT code (109 atoms): 84 s on one H100.", "r²SCAN+rVV10 single point of a clean slab, with the search for lower states, in the DFT code (108 atoms): 7,836 s on 16 vCPUs (AMD EPYC).", "r²SCAN+rVV10 states of a free atom in the DFT code (1 atoms): 323 s on 8 vCPUs (AMD EPYC).", "r²SCAN+rVV10 points that settle a minimum, and its search for lower states, in the DFT code (109 atoms): 2,338 s on 32 vCPUs (AMD EPYC).", "r²SCAN+rVV10 points that settle a saddle, and its search for lower states, in the DFT code (109 atoms): 2,783 s on 32 vCPUs (AMD EPYC).", "RPBE single point of a clean slab, with the search for lower states, in the DFT code (108 atoms): 1,010 s on 16 vCPUs (AMD EPYC).", "RPBE states of a free atom in the DFT code (1 atoms): 31 s on 8 vCPUs (AMD EPYC).", "RPBE points that settle a minimum, and its search for lower states, in the DFT code (109 atoms): 997 s on 16 vCPUs (AMD EPYC).", "RPBE points that settle a saddle, and its search for lower states, in the DFT code (109 atoms): 5,012 s on 16 vCPUs (AMD EPYC)."]}